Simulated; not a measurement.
{"formula": "PuZn2", "space_group": "Fd-3m", "property": "altermagnetism and spin splitting", "method": {"name": "r²SCAN", "program": "dft", "known_error": "Its classing of a given order agreed with a second analysis for all 137 antiferromagnets in our tests, so it is as sure as the calculated order and structure."}, "notes": ["These values belong to the calculated collinear order, which may well not be the real one, and another order would have others.", "The values leave out spin–orbit coupling.", "The remaining notes are on the crystal's structure and ground state.", "A real form can lie above another if it is made at high pressure or temperature. DFT can also misrank two forms, as r²SCAN puts rutile above anatase, and hcp Co above bcc.", "A partly filled 5f shell has several states in r²SCAN, and a calculation can end in one that is up to 0.1 eV per atom above the lowest, with another gap and another ranking of the magnetic orders. In our tests, r²SCAN's volumes for metals with moments on plutonium ran from 6% too small to 10% too large.", "The moments on plutonium are the spins alone, without the orbital moment, which opposes the spin and is usually as large or larger. The real moments on plutonium, and their order, may be quite different, and in many such metals they vanish. With five 5f electrons plutonium's real moment is about 1 μB at most, and with six it is zero, so a larger spin here doesn't mean a larger real moment.", "DFT can miss strong correlation in the 5f bands of plutonium, so the real states at the Fermi level may be quite different.", "r²SCAN can give a metal moments that are too large, or that the real one lacks, and can choose the wrong order."], "caution": "The crystal's structure or ground state is in some doubt; see the notes after the results.", "structure": {"origin_choice": 2, "cell": {"a": 7.669}, "sites": [["Pu", "8a", 0.125, 0.125, 0.125], ["Zn", "16d", 0.5, 0.5, 0.5]], "relaxed_in": "r²SCAN", "starting_structure": "a measured one from the Crystallography Open Database"}, "values": {"is_altermagnet": false, "largest_spin_moment_within_a_sphere_μB": 5.19}, "ground_state": {"method": "r²SCAN", "program": "dft", "energy_above_hull_meV_per_atom": 41, "magnetic_order": "antiferromagnetic"}, "notes_on_the_results": {"notes": ["In the calculated order, spins are opposed in 1/4 of the Pu–Pu pairs at 3.32 Å. The real crystal's pattern can be another.", "It isn't an altermagnet, since a translation takes one spin's atoms to the other's, which makes the two spins' bands the same at every k-point. None of the orders that were searched is one.", "The remaining notes are on the crystal's structure and ground state.", "The crystal lies 41 meV per atom above another structure of this formula, one built by analogy with a form of SmZn₂, in space group P6/mmm.", "In its magnetic order, a distortion strains the crystal by up to 1.2% and shifts atoms by up to 0.04 Å, which is averaged out in the structure that is given.", "Spin–orbit coupling takes the ground state's density of states at the Fermi level from 0.71 to 0.93 per eV per atom. So large a change may come from a sharp peak, and is then unreliable."]}}